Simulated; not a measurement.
{"formula": "Sr2ZrO4", "space_group": "Pbam", "property": "refractive index and optical absorption", "method": {"name": "r²SCAN by independent particles, moved to HSE06's gap, without excitons, local fields, phonons or spin–orbit coupling", "program": "dft", "known_error": "In our tests on 54 crystals with direct gaps over 1.2 eV, it missed the refractive index measured below the gap by 3% on average, while Abbe numbers were about a quarter too high, and absorption near the edge was often only half the measured."}, "notes": ["The remaining notes are on the crystal's structure and ground state.", "The gap in r²SCAN is typically 20 to 30% too narrow, by our tests."], "caution": "The crystal's structure or ground state is in some doubt; see the notes after the results.", "structure": {"cell": {"a": 6.053, "b": 10.25, "c": 3.381}, "sites": [["Sr", "4g", 0.0669, 0.3203, 0], ["Zr", "2b", 0, 0, 0.5], ["O", "4g", 0.2144, 0.0459, 0], ["O", "4h", 0.1324, 0.8139, 0.5]], "relaxed_in": "r²SCAN", "starting_structure": "a calculated one from the Open Quantum Materials Database"}, "values": {"refractive_index_at_long_wavelengths": 1.91, "electronic_permittivity": 3.65, "refractive_index_at_589_nm": 1.94, "refractive_index_at_589_nm_by_polarisation": {"along a": 1.92, "along b": 1.93, "along c": 1.97}, "birefringence_at_long_wavelengths": 0.048, "birefringence_at_589_nm": 0.053, "abbe_number": 41, "onset_of_direct_absorption_at_1_per_μm_eV": 5.44, "onset_above_band_gap_eV": 0.33, "onset_of_direct_absorption_at_10_per_μm_eV": 6.07, "direct_absorption_at_589_nm_per_μm": 0, "efficiency_of_an_ideal_solar_cell_0.5_μm_thick_by_direct_absorption_percent": 0.0}, "ground_state": {"method": "r²SCAN", "program": "dft", "energy_above_hull_meV_per_atom": 30, "magnetic_order": "none"}, "notes_on_the_results": {"notes": ["Every transition is moved up by 1.04 eV, which makes the least direct gap 5.11 eV, as in HSE06. That is also its band gap.", "The transition across r²SCAN's least direct gap, at Γ, is weak: its Kane energy 2|p|²/m is 0.22 eV, as a mean over polarisations (0.00 along a, 0.66 along b and 0.00 along c). The first transition at that point whose mean Kane energy is 1 eV or more lies 0.78 eV higher.", "Direct absorption that is under 1 per μm, but can still matter in a thick piece, begins at the least direct gap of 5.11 eV.", "Some polarisation reaches 1 per μm at 5.41 eV, and at 5.70 eV all of them do, a spread of 0.28 eV. By axis, it is first reached at 5.41 eV along a, 5.70 eV along b and 5.44 eV along c.", "Up to 12 eV, the mean ε₂, smoothed, has peaks of 4.6 at 7.8 eV, 4.4 at 9.3 eV and 5.8 at 11.1 eV.", "The onsets share the error of HSE06's gap. In our tests on crystals other than halides to which it gave 4 to 6 eV, HSE06 missed 14 measured band gaps by 0.4 eV on average, nearly always too narrow, and 28 edges of absorption by as much, either way.", "The remaining notes are on the crystal's structure and ground state.", "Another structure of this formula, one built by analogy in space group P4_2/ncm, lies 15 meV per atom below the crystal."]}, "run_times": {"this_property": ["HSE06 single point with band energies (14 atoms, 30 k-points, bands at 3 k-points): 54 s on 16 vCPUs (AMD EPYC).", "r²SCAN single point with independent-particle optics, 2 runs (14 atoms, 72 k-points): 10 s (1 k-point for the optics, 56 empty bands) and 2.5 min (75 empty bands) on 4 vCPUs (AMD EPYC).", "Together these used 25 vCPU-minutes."]}}